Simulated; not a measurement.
{"formula": "Ca3Au2Si4", "space_group": "C2/m", "property": "electric field gradients and quadrupole couplings", "method": {"name": "r²SCAN", "program": "dft", "known_error": "These runs use's own PAW data, which differ from the ground state's."}, "notes": ["The gradients are for atoms at rest. Vzz is the tensor's principal value of largest size. A coupling is the size of eQVzz/h, for the isotope's tabulated quadrupole moment Q (Stone, IAEA, INDC(NDS)-0833, 2021). A site's number counts its element's sites in the structure's order.", "Spin–orbit coupling is left out, which can move the gradients at and beside Au. In our tests it moved some heavy elements' by next to nothing, and Bi's in Bi₂Se₃ by over half."], "caution": "Some of these results are doubtful; see the notes after them.", "structure": {"cell": {"a": 11.34, "b": 4.095, "c": 8.478, "beta": 99.34}, "sites": [["Ca", "2a", 0, 0, 0], ["Ca", "4i", 0.3341, 0, 0.3334], ["Au", "4i", 0.3895, 0, 0.7227], ["Si", "4i", 0.0515, 0, 0.3939], ["Si", "4i", 0.2778, 0, 0.9421]], "relaxed_in": "r²SCAN", "starting_structure": "a calculated one from the Alexandria database"}, "values": {"sites": {"Ca1": {"Vzz_1e21_V_per_m2": 1.09, "asymmetry": 0.26, "isotope": "43Ca", "quadrupole_coupling_size_MHz": 1.07, "highest_NQR_line_MHz": 0.228}, "Ca2": {"Vzz_1e21_V_per_m2": -0.67, "asymmetry": 0.69, "isotope": "43Ca", "quadrupole_coupling_size_MHz": 0.66, "highest_NQR_line_MHz": 0.134}, "Au": {"Vzz_1e21_V_per_m2": 37.6, "asymmetry": 0.3, "Vzz_axis": "at 89° to its shortest bond (to Si)", "isotope": "197Au", "quadrupole_coupling_size_MHz": 497, "highest_NQR_line_MHz": 252}, "Si1": {"Vzz_1e21_V_per_m2": 1.59, "asymmetry": 0.17}, "Si2": {"Vzz_1e21_V_per_m2": 2.44, "asymmetry": 0.29}}}, "ground_state": {"method": "r²SCAN", "program": "dft", "energy_above_hull_meV_per_atom": 33, "magnetic_order": "none"}, "notes_on_the_results": {"notes": ["By Löwdin's projections in the DFT code, Au's d orbitals hold 9.57 electrons, and dxy + dx²−y² − (dxz + dyz)/2 − dz² is −0.08, with z along the axis of Vzz. These counts move charge from anions to cations, so they compare only between sites with like neighbours, and to about 0.03 electron. A positive imbalance makes Vzz more positive, but uneven p orbitals, which aren't counted, often outweigh it.", "The gradient at Au is less sure than the known error says. Those of linear gold(I) were 11 to 38% too small, and those of square-planar gold(III) up to 1.9 mm/s off, most of all where the measured one is near zero.", "At Ca1, Ca2, Si1 and Si2, a coarser mesh of k-points may change the gradient by up to a quarter, or by 0.04 × 10²¹ V/m² where it is small."]}, "run_times": {"this_property": ["r²SCAN single point with electric field gradients (9 atoms, 2,400 k-points): 66 s on 16 vCPUs (Intel Xeon).", "r²SCAN single point with electric field gradients on a coarser k-mesh as a check (9 atoms, 1,080 k-points): 64 s on 4 vCPUs (Intel Xeon).", "r²SCAN single point (9 atoms, 480 k-points): 11 s on 16 vCPUs (AMD EPYC).", "Together these used 25 vCPU-minutes."]}}